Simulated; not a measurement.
{"material": "amorphous SiO₂/largely crystalline HfO₂ with an oxide layer of 75% Mo and 25% Tc", "family": "dipole layers between amorphous silica and largely crystalline hafnia", "design": {"dopant": "Tc", "codopant": "Mo", "share": 75}, "added_cations_1e14_per_cm2": {"Mo": 5.44, "Tc": 1.81}, "method": "Learned potentials made this structure. NEP89 quenched the two films, and PET-MAD relaxed them, and then, with every mass set to 25 u, melted the middle of the stack at 5000 K, held it at 3200 K for 4.5 ps, cooled it to 1400 K in 9 ps and then to 100 K, and relaxed it. r²SCAN at 500 eV (PAW, Γ point, dipole correction) then relaxed it for up to 12 steps, towards 0.12 eV/Å. Atoms tagged 0 stayed where the potentials put them, and those tagged 2 moved as one body. The undoped stacks' and crystalline oxides' values were calculated beforehand in the DFT code, with the same PAW files. A threshold shift is the vacuum step of a blank, which is the same stack with a layer of HfO₂, less this stack's. In trials with Tc alone, no chain of bonds joined the silica to the hafnia in 8 of 11 cells. The shift of such a cell is that of two separate faces with the oxide between them, and not of a bonded gate stack.", "check_against_measurements": "This method missed its check: for six elements, differences between mean shifts were 0.32 V off, where 0.25 was allowed and predicting no change gives 0.44. That supports a large change's direction, and not its size. The other quantities are unchecked. No measured shift was compared for Mo. No measured shift was compared for Tc.", "limits": "There is no silicon channel, gate metal or fixed charge, and the layer was put at the interface by hand. The potentials have no explicit long-range electrostatics. PET-MAD's energies favour large dipoles more than r²SCAN's do, so it probably exaggerates differences between layers. The slab's free faces can set its gap. The melt's height is fixed by an assumed volume for each oxide, which the added thickness mostly repeats.", "note": "This is one small glass. Its step scatters from glass to glass by 0.6 to 1.2 V, depending on the layer, so only the mean of many is a prediction. A state's shares are as the DFT code divides it among the atoms, and another division would give other shares.", "zero_of_the_shifts": "The blank only adds HfO₂ to HfO₂, which should shift nothing, yet its vacuum step lies 0.26 ± 0.05 V from that of the stack with no layer, for an unknown cause. So the zero of these shifts is unsure by about that much, and those from the blank were mostly more negative than the measured ones.", "left_out_of_the_mean_because": "the gap was under 0.2 eV", "r2SCAN": {"vacuum_step_hafnia_less_silica_eV": 0.029, "slab_gap_eV": 0.019, "highest_filled_state_shares": {"O": 0.96, "Si": 0.0, "Hf": 0.04, "Mo": 0.0, "Tc": 0.0}, "lowest_empty_state_shares": {"O": 0.47, "Si": 0.02, "Hf": 0.0, "Mo": 0.01, "Tc": 0.51}, "threshold_shift_V": -1.924, "largest_force_left_eV_per_angstrom": 0.089, "dopants": {"Mo": {"effective_coordination_number": 3.48, "oxygen_bond_angstrom": 1.758, "share_of_its_oxygens_on_Si": 0.09, "share_of_its_oxygens_on_Hf": 0.36}, "Tc": {"effective_coordination_number": 4.16, "oxygen_bond_angstrom": 1.765, "share_of_its_oxygens_on_Si": 0.56, "share_of_its_oxygens_on_Hf": 0.0}}, "Si_O_Si_bridges": 44, "oxygens_on_one_Si": 8, "O_O_bonds": 0}, "structure_from_the_learned_potentials": {"cell_angstrom": [10.5, 10.5, 31.0], "elements": "O O O O Si Si O Si Si Si Si O O Si O O O O Si O O O Si O O O Si Si O Si Si Si Si O O O O Si O O O Si O Si O O O O Si O O O O O O Si Si O Si O O O O O Si O O O O Si O O Hf O O O O O O O O O O O O O O Hf O Hf O Hf O O Hf O O O O O Hf Hf O Hf O O O O O Hf O Hf Hf Hf O Hf O Hf O Hf O O O O O O Hf Hf Hf O Hf O O O Hf Hf Hf O O O O Hf Hf O Mo O Tc Mo O O O O O O Mo Mo O O Mo O O O O O O O Tc O O O O Mo O O O O O", "tags": "111001101011111101001001001001000101011101111011100000110100111010100101112111121122211222112212121121212222222112221212121211122212112121121112111111111111111111111111111111111", "positions_angstrom": [[1.98, 3.337, 10.53], [9.08, 8.215, 11.738], [10.392, 3.704, 13.871], [1.158, 9.436, 7.171], [10.282, 9.322, 7.978], [6.529, 7.518, 9.9], [3.46, 1.742, 12.015], [3.871, 9.848, 6.486], [10.133, 2.222, 13.281], [7.702, 5.45, 6.437], [3.594, 0.32, 9.344], [3.355, 6.587, 11.558], [1.048, 5.754, 10.889], [6.087, 9.986, 14.221], [5.63, 7.603, 11.271], [8.637, 2.191, 12.658], [6.388, 6.367, 6.238], [1.802, 9.89, 14.156], [8.786, 3.986, 8.83], [4.925, 8.612, 6.316], [10.263, 4.266, 9.323], [4.45, 1.598, 8.807], [5.206, 7.167, 6.999], [8.434, 0.637, 16.524], [5.641, 7.363, 8.564], [8.546, 9.056, 5.398], [4.896, 6.291, 11.904], [4.771, 2.083, 7.294], [7.656, 3.997, 5.703], [1.272, 4.582, 9.82], [1.164, 9.407, 5.56], [3.706, 4.853, 7.894], [9.131, 0.048, 5.801], [5.068, 4.729, 8.895], [3.899, 6.18, 6.958], [7.546, 3.63, 9.902], [9.299, 10.493, 7.43], [7.658, 0.991, 12.204], [6.171, 1.463, 11.729], [6.028, 8.346, 14.359], [9.624, 7.906, 7.517], [10.049, 7.746, 12.94], [1.093, 7.862, 12.383], [8.865, 9.255, 10.529], [4.439, 10.258, 10.614], [0.422, 7.996, 5.152], [2.151, 0.802, 9.965], [7.229, 6.094, 10.12], [6.317, 4.736, 9.995], [3.931, 3.467, 7.062], [6.352, 2.299, 7.162], [4.395, 0.877, 6.251], [0.125, 0.099, 5.094], [2.744, 9.601, 5.301], [4.82, 10.359, 13.278], [2.05, 1.88, 11.209], [9.46, 7.758, 5.881], [7.567, 8.725, 9.711], [7.792, 2.586, 6.508], [8.871, 6.288, 5.661], [5.447, 4.851, 11.385], [8.492, 0.232, 11.043], [9.804, 8.728, 14.205], [8.246, 1.367, 5.518], [4.724, 0.718, 11.916], [8.867, 2.793, 7.719], [0.744, 1.767, 12.161], [2.251, 5.004, 8.593], [7.91, 5.144, 8.043], [1.85, 6.47, 12.091], [3.472, 9.816, 8.074], [10.201, 9.345, 9.59], [1.985, 2.381, 20.471], [3.316, 7.686, 20.28], [1.496, 9.46, 25.903], [0.833, 7.795, 20.145], [8.515, 7.711, 20.418], [7.633, 2.578, 18.374], [5.71, 5.977, 22.054], [6.739, 5.962, 25.906], [3.195, 9.457, 22.192], [5.346, 8.235, 16.957], [1.811, 7.71, 24.086], [9.554, 9.465, 25.854], [9.55, 5.969, 25.861], [3.278, 0.792, 20.343], [0.501, 2.488, 21.964], [5.591, 0.712, 25.475], [4.341, 4.219, 23.893], [8.183, 5.965, 24.384], [6.037, 7.746, 20.263], [4.639, 7.727, 21.786], [4.341, 0.712, 23.888], [7.066, 4.214, 24.09], [7.15, 5.99, 20.587], [7.066, 0.713, 24.09], [3.185, 6.006, 22.226], [4.297, 5.972, 25.851], [8.458, 5.854, 22.225], [3.283, 9.587, 18.512], [5.595, 4.214, 25.478], [4.626, 0.725, 21.797], [7.065, 7.714, 24.093], [4.552, 4.227, 21.768], [1.814, 0.712, 24.086], [9.593, 0.713, 23.9], [9.553, 2.463, 25.855], [6.74, 9.464, 25.906], [1.811, 4.216, 24.08], [2.929, 9.461, 24.37], [4.298, 9.464, 25.843], [9.931, 0.68, 21.754], [2.034, 9.494, 20.475], [0.348, 0.712, 25.481], [9.592, 4.216, 23.901], [5.59, 7.713, 25.479], [8.514, 0.741, 20.374], [0.349, 4.212, 25.482], [6.064, 5.913, 15.998], [0.346, 7.71, 25.484], [0.812, 0.656, 20.193], [1.495, 5.958, 25.904], [8.51, 9.48, 22.283], [1.496, 2.465, 25.897], [5.691, 2.478, 22.06], [3.178, 2.472, 22.244], [7.121, 2.431, 20.582], [2.931, 5.963, 24.373], [8.181, 9.464, 24.382], [4.298, 2.464, 25.842], [9.82, 4.16, 21.744], [6.74, 2.463, 25.902], [2.359, 2.672, 18.316], [6.05, 0.697, 20.306], [8.183, 2.463, 24.381], [9.954, 7.698, 21.73], [2.93, 2.465, 24.368], [5.748, 9.466, 22.096], [5.998, 4.223, 20.284], [9.593, 7.71, 23.9], [0.532, 9.444, 21.994], [2.072, 6.118, 20.398], [7.25, 9.491, 20.662], [4.34, 7.712, 23.89], [2.626, 4.172, 17.418], [5.306, 1.023, 17.782], [0.545, 5.264, 14.679], [0.361, 10.042, 15.012], [7.333, 6.273, 18.456], [8.413, 2.539, 22.229], [0.378, 3.811, 19.794], [3.501, 7.034, 15.572], [1.956, 5.633, 13.505], [3.063, 4.232, 20.377], [9.502, 3.447, 18.463], [4.414, 10.017, 17.261], [6.029, 0.026, 15.717], [8.492, 4.175, 20.17], [7.038, 1.535, 16.839], [10.228, 1.244, 14.555], [0.498, 5.836, 21.717], [9.609, 4.602, 17.208], [3.413, 10.397, 15.982], [0.415, 6.484, 15.777], [6.929, 2.681, 15.605], [8.17, 7.822, 16.313], [5.106, 6.961, 15.126], [7.435, 9.304, 18.515], [1.725, 4.197, 15.802], [9.861, 6.213, 13.399], [10.239, 2.076, 17.829], [7.116, 7.818, 17.623], [4.28, 4.247, 17.072], [7.427, 10.444, 13.436], [2.13, 5.636, 18.332], [0.665, 9.759, 16.648], [5.015, 6.122, 13.515]]}, "structure_after_r2SCAN": {"cell_angstrom": [10.5, 10.5, 31.0], "elements": "O O O O Si Si O Si Si Si Si O O Si O O O O Si O O O Si O O O Si Si O Si Si Si Si O O O O Si O O O Si O Si O O O O Si O O O O O O Si Si O Si O O O O O Si O O O O Si O O Hf O O O O O O O O O O O O O O Hf O Hf O Hf O O Hf O O O O O Hf Hf O Hf O O O O O Hf O Hf Hf Hf O Hf O Hf O Hf O O O O O O Hf Hf Hf O Hf O O O Hf Hf Hf O O O O Hf Hf O Mo O Tc Mo O O O O O O Mo Mo O O Mo O O O O O O O Tc O O O O Mo O O O O O", "tags": "111001101011111101001001001001000101011101111011100000110100111010100101112111121122211222112212121121212222222112221212121211122212112121121112111111111111111111111111111111111", "positions_angstrom": [[2.006, 3.294, 10.482], [9.131, 8.182, 11.743], [10.456, 3.735, 13.909], [1.158, 9.436, 7.171], [10.282, 9.322, 7.978], [6.551, 7.536, 9.886], [3.584, 1.787, 11.976], [3.871, 9.848, 6.486], [10.252, 2.226, 13.339], [7.702, 5.45, 6.437], [3.64, 0.3, 9.361], [3.42, 6.607, 11.524], [1.101, 5.705, 10.916], [6.205, 10.079, 14.247], [5.692, 7.638, 11.278], [8.778, 2.2, 12.665], [6.388, 6.367, 6.238], [1.917, 9.827, 14.221], [8.786, 3.986, 8.83], [4.925, 8.612, 6.316], [10.266, 4.266, 9.33], [4.45, 1.598, 8.807], [5.206, 7.167, 6.999], [8.585, 0.602, 16.574], [5.641, 7.363, 8.564], [8.546, 9.056, 5.398], [4.956, 6.337, 11.92], [4.771, 2.083, 7.294], [7.656, 3.997, 5.703], [1.284, 4.551, 9.816], [1.164, 9.407, 5.56], [3.706, 4.853, 7.894], [9.131, 0.048, 5.801], [5.059, 4.733, 8.916], [3.899, 6.18, 6.958], [7.552, 3.642, 9.908], [9.299, 10.493, 7.43], [7.778, 1.017, 12.209], [6.298, 1.493, 11.71], [6.158, 8.43, 14.395], [9.624, 7.906, 7.517], [10.122, 7.757, 12.943], [1.158, 7.863, 12.359], [8.912, 9.234, 10.538], [4.549, 10.277, 10.61], [0.422, 7.996, 5.152], [2.208, 0.745, 10.028], [7.239, 6.106, 10.1], [6.322, 4.749, 10.002], [3.931, 3.467, 7.062], [6.352, 2.299, 7.162], [4.395, 0.877, 6.251], [0.125, 0.099, 5.094], [2.744, 9.601, 5.301], [4.945, 10.43, 13.282], [2.14, 1.872, 11.225], [9.46, 7.758, 5.881], [7.608, 8.728, 9.712], [7.792, 2.586, 6.508], [8.871, 6.288, 5.661], [5.492, 4.888, 11.417], [8.585, 0.218, 11.059], [9.893, 8.739, 14.197], [8.246, 1.367, 5.518], [4.845, 0.757, 11.899], [8.867, 2.793, 7.719], [0.88, 1.789, 12.235], [2.251, 5.004, 8.593], [7.91, 5.144, 8.043], [1.924, 6.484, 12.054], [3.472, 9.816, 8.074], [10.236, 9.324, 9.589], [2.263, 2.414, 20.578], [3.578, 7.73, 20.356], [1.807, 9.492, 25.989], [1.092, 7.813, 20.233], [8.779, 7.749, 20.431], [7.902, 2.58, 18.459], [6.007, 6.015, 22.124], [7.049, 5.994, 25.992], [3.498, 9.489, 22.277], [5.462, 8.28, 16.93], [2.121, 7.742, 24.172], [9.864, 9.497, 25.939], [9.861, 6.001, 25.946], [3.542, 0.807, 20.423], [0.805, 2.526, 22.061], [5.902, 0.744, 25.56], [4.652, 4.251, 23.979], [8.494, 5.997, 24.47], [6.287, 7.782, 20.318], [4.915, 7.768, 21.872], [4.651, 0.744, 23.974], [7.377, 4.246, 24.176], [7.414, 6.016, 20.654], [7.376, 0.745, 24.176], [3.484, 6.046, 22.291], [4.607, 6.004, 25.937], [8.755, 5.916, 22.281], [3.524, 9.639, 18.548], [5.906, 4.246, 25.564], [4.905, 0.754, 21.888], [7.376, 7.746, 24.178], [4.831, 4.26, 21.852], [2.125, 0.744, 24.172], [9.904, 0.745, 23.986], [9.863, 2.495, 25.941], [7.05, 9.496, 25.992], [2.122, 4.248, 24.166], [3.239, 9.493, 24.456], [4.608, 9.496, 25.929], [10.211, 0.713, 21.85], [2.29, 9.512, 20.591], [0.659, 0.744, 25.567], [9.903, 4.248, 23.987], [5.901, 7.745, 25.564], [8.79, 0.772, 20.456], [0.66, 4.244, 25.568], [6.146, 5.953, 15.988], [0.657, 7.742, 25.57], [1.079, 0.697, 20.278], [1.806, 5.99, 25.99], [8.813, 9.488, 22.339], [1.806, 2.497, 25.983], [5.987, 2.514, 22.157], [3.483, 2.496, 22.313], [7.39, 2.474, 20.688], [3.242, 5.995, 24.459], [8.492, 9.496, 24.468], [4.609, 2.496, 25.928], [10.098, 4.19, 21.849], [7.05, 2.495, 25.988], [2.608, 2.726, 18.348], [6.316, 0.745, 20.384], [8.494, 2.495, 24.466], [10.201, 7.727, 21.802], [3.241, 2.497, 24.454], [6.048, 9.499, 22.172], [6.255, 4.248, 20.358], [9.904, 7.742, 23.986], [0.822, 9.47, 22.076], [2.345, 6.145, 20.505], [7.514, 9.529, 20.739], [4.651, 7.744, 23.976], [2.783, 4.206, 17.432], [5.513, 1.098, 17.86], [0.696, 5.262, 14.656], [0.473, 10.019, 15.064], [7.436, 6.288, 18.49], [8.718, 2.564, 22.305], [0.634, 3.804, 19.866], [3.615, 7.066, 15.639], [2.071, 5.655, 13.489], [3.322, 4.26, 20.463], [9.765, 3.452, 18.557], [4.581, 10.135, 17.273], [6.148, 0.117, 15.735], [8.755, 4.209, 20.255], [7.247, 1.569, 16.949], [10.386, 1.255, 14.609], [0.785, 5.856, 21.8], [9.853, 4.648, 17.347], [3.495, 10.624, 16.097], [0.449, 6.466, 15.755], [7.156, 2.722, 15.722], [8.263, 7.888, 16.421], [5.222, 7.068, 15.176], [7.505, 9.407, 18.574], [1.808, 4.251, 15.76], [10.002, 6.201, 13.401], [10.478, 2.098, 17.85], [7.222, 7.875, 17.739], [4.408, 4.282, 16.986], [7.548, 10.503, 13.46], [2.372, 5.641, 18.392], [0.782, 9.678, 16.678], [5.065, 6.263, 13.543]]}, "run_times": ["melt and quench of 2 cells with the learned potential PET-MAD, 64 runs (177 atoms): 2,484 to 8,202 s each on 4 vCPUs (AMD EPYC, Intel Xeon).", "r²SCAN relaxation, 128 runs (177 atoms): 149 to 1,150 s each on 16 vCPUs (AMD EPYC, Intel Xeon).", "HSE06 single point, 4 runs (177 atoms): 838 to 1,922 s each on 16 vCPUs (AMD EPYC, Intel Xeon)."]}